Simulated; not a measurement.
{"formula": "Ba2Sb2O7", "space_group": "Imma", "property": "surface energy and band edges", "of": {"face": "(1 0 1)", "terminations": ["2 O, with 2 O at 0.48 Å and BaSb3 at 1.15 Å beneath it as cut", "2 O, with O at 0.40 Å beneath it as cut"]}, "method": {"name": "r²SCAN on a slab, with HSE06 for the band edges that are marked so", "program": "dft", "known_error": "We haven't tested such a face's values against measurement."}, "notes": ["The surface stress is rough: in our test on one face of a metal, it went from 0.8 to 1.9 N/m with the mesh and the thickness.", "The cut breaks 17.0 Ba–O (2.52 to 2.98 Å) and 5.1 Sb–O (2.07 Å) bonds per nm², for the two new faces together.", "The slab's two sides differ, so its energy and stress are their means, and any pair of numbers is in the order of the terminations.", "The slab is bare and stoichiometric. A learned potential (PET-OMat) chose its cut and starting positions, from which r²SCAN relaxed it, with its middle held. A reconstruction may have been missed.", "The values leave out spin–orbit coupling.", "The remaining notes are on the crystal's structure and ground state.", "The gap in r²SCAN is typically 20 to 30% too narrow, by our tests."], "caution": "Some of these results are doubtful; see the notes after them.", "values": {"mean_surface_energy_J_per_m2": 1.2, "ionisation_energy_eV": null, "electron_affinity_eV": null, "mean_tensile_surface_stress_averaged_over_directions_N_per_m": 1.2, "outer_atoms_move_out_from_slab_middle_A": [{"O": 0.17}, {"O": -0.18}]}, "structure": {"cell": {"a": 7.689, "b": 10.618, "c": 7.989}, "sites": [["Ba", "4a", 0, 0, 0], ["Ba", "4c", 0.25, 0.25, 0.25], ["Sb", "4b", 0, 0, 0.5], ["Sb", "4d", 0.25, 0.25, 0.75], ["O", "4e", 0, 0.25, 0.8453], ["O", "8h", 0, 0.0881, 0.2927], ["O", "16j", 0.1964, 0.1197, 0.5763]], "relaxed_in": "r²SCAN", "starting_structure": "a calculated one from the Materials Project", "slab": {"atoms": 66, "thickness_A": 16.6, "surface_cell": {"a": 7.68, "b": 7.68, "gamma": 92.5}}}, "ground_state": {"method": "r²SCAN", "program": "dft", "energy_above_hull_meV_per_atom": 19, "magnetic_order": "none"}, "notes_on_the_results": {"notes": ["Once relaxed, the slab seems to have an electric field inside, which tilts its levels from one face to the other. So its levels are unreliable, and aren't given as values.", "The slab has next to no gap, because its faces have states of their own or charge passes between them. Moments or a larger reconstruction could open a gap and lower the energy.", "The surface stress isn't converged with thickness: a thinner slab gives 1.5 N/m.", "Another cut of this face, which the learned potential puts about as low or lower, wasn't calculated to the end or failed a check."]}, "run_times": {"this_property": ["The learned potential PET-OMat, first guess at the structure, which DFT may not use (22 atoms): 9 s on 4 vCPUs (AMD EPYC).", "The learned potential PET-OMat, screening and relaxations of candidate slabs, 4 runs (at most 128 atoms): from 76 s (1 face) to 9.9 min (13 faces) on 16 vCPUs, summing to 16 min.", "r²SCAN single point, 24 runs: from 13 s (44 atoms, 24 k-points) to 8.7 min (132 atoms, 32 k-points, cell with vacuum) on 16 vCPUs (AMD EPYC), summing to 45 min.", "r²SCAN single point, 4 runs (22 atoms): from 15 s (45 k-points) to 55 s (112 k-points) on 4 vCPUs, summing to 2.2 min.", "r²SCAN relaxation in a fixed cell, 8 runs (cell with vacuum): from 39 s (44 atoms, 9 k-points, 6 steps) to 2.6 min (132 atoms, 6 k-points, 7 steps) on 16 vCPUs, summing to 12 min.", "r²SCAN single point with band energies, 2 runs (cell with vacuum): 3.3 min (66 atoms, 64 k-points, bands at 13 k-points) and 5.0 min (132 atoms, 6 k-points, bands at 17 k-points) on 16 vCPUs (AMD EPYC).", "r²SCAN single point with band energies (22 atoms, 3×3×3 k-mesh, bands at 1 k-point): 21 s on 4 vCPUs (Intel Xeon).", "HSE06 single point with band energies (22 atoms, 3×3×3 k-mesh, bands at 2 k-points): 25 s on 16 vCPUs (AMD EPYC).", "HSE06 single point, 3 runs (cell with vacuum): from 99 s (88 atoms, 2 k-points) to 3.4 min (66 atoms, 6 k-points) on 16 vCPUs (AMD EPYC), summing to 7.2 min.", "Together these used 24 vCPU-hours.", "These runs were for 5 cuts of its faces together."]}}